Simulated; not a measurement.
{"formula": "Zr2Ni2InSb", "space_group": "Pm", "property": "relaxed structure and formation energy", "method": {"name": "r²SCAN", "program": "dft", "known_error": "On alloys and other crystals with few anions or none in our tests, it missed measured formation enthalpies by 0.05 eV per atom and volumes by 1.5% on average. Its competing phases and elements may have used any of our builds. Put on one zero, their energies agreed within 0.13 meV per atom in nine of ten, but about one magnetic run in fifty ended in another state."}, "notes": ["A learned potential took the relaxation's first steps, and DFT finished it. No distortion of lower symmetry was looked for, except any that an order of spins or orbitals brings, so the crystal may be unstable against one.", "The values with spin–orbit coupling rest on a further run, with no atom moved. All the others leave it out.", "The hull is built from a list of measured and predicted phases of these elements, in the same method. Most of those were relaxed by a learned potential and then loosely by DFT, which in a few left the potential's cell as it was.", "In our tests the cohesive energies of 22 transition metals missed by 0.4 eV per atom on average, and a compound carries its elements' errors in proportion.", "A label such as Zr1 counts that element's sites, in the structure's order.", "In an intermetallic compound, boride, carbide or silicide of a transition metal, the gap in r²SCAN can be too wide as well as too narrow."], "caution": "Some of these results are doubtful; see the notes after them.", "values": {"formation_energy_eV_per_atom": -0.702, "energy_above_hull_meV_per_atom": 18, "cohesive_energy_eV_per_atom": 4.97, "band_gap_eV": 0.35, "gap_is_direct": true, "least_direct_gap_eV": 0.35, "density_g_per_cm3": 7.8, "volume_Å3_per_atom": 19.04, "magnetic_order": "none", "formation_energy_with_spin_orbit_eV_per_atom": -0.703, "band_gap_with_spin_orbit_eV": 0.35, "least_direct_gap_with_spin_orbit_eV": 0.35, "dimensions_of_bonding": 3, "is_polar": true, "nearest_neighbours_Å": {"Ni–Sb": 2.57, "Zr–Ni": 2.58, "Ni–In": 2.65}, "neighbours": {"Zr1 and Zr8": "4 Ni at 2.62 to 2.71 Å, 3 In at 3.01 to 3.04 Å and 3 Sb at 3.06 to 3.10 Å", "Zr2": "4 Ni (1 at 2.63, 2 at 2.65 and 1 at 2.66 Å), 4 In (2 at 3.01, 1 at 3.06 and 1 at 3.07 Å) and 2 Sb at 3.09 Å", "Zr3": "4 Ni (1 at 2.58, 1 at 2.60 and 2 at 2.65 Å), 1 In at 3.02 Å and 5 Sb at 3.08 Å", "Zr4": "4 Ni (2 at 2.61, 1 at 2.62 and 1 at 2.63 Å), 2 In at 3.04 and 3.06 Å and 4 Sb (2 at 3.06 and 2 at 3.08 Å)", "Zr5": "4 Ni (1 at 2.64, 2 at 2.68 and 1 at 2.69 Å), 4 In (2 at 3.04 and 2 at 3.05 Å) and 2 Sb at 3.05 and 3.07 Å", "Zr6": "4 Ni (1 at 2.64, 1 at 2.66 and 2 at 2.72 Å), 5 In (1 at 3.04 and 4 at 3.05 Å) and 1 Sb at 3.08 Å", "Zr7": "4 Ni (1 at 2.59, 2 at 2.66 and 1 at 2.70 Å), 2 In at 3.04 Å and 4 Sb (1 at 3.04, 1 at 3.07 and 2 at 3.11 Å)", "Ni1, Ni2 and Ni8": "4 Zr at 2.58 to 2.72 Å, 2 Sb at 2.59 to 2.61 Å and 2 In at 2.68 to 2.69 Å", "Ni3": "3 Sb (1 at 2.62 and 2 at 2.65 Å), 4 Zr (1 at 2.62, 2 at 2.66 and 1 at 2.68 Å) and 1 In at 2.72 Å", "Ni4, Ni5 and Ni6": "1 Sb at 2.57 Å, 4 Zr at 2.59 to 2.66 Å and 3 In at 2.65 to 2.68 Å", "Ni7": "4 Zr (2 at 2.65, 1 at 2.70 and 1 at 2.71 Å) and 4 Sb (3 at 2.66 and 1 at 2.67 Å)", "In1, In2, In3 and In4": "4 Ni at 2.65 to 2.72 Å and 6 Zr at 3.01 to 3.07 Å", "Sb1, Sb2, Sb3 and Sb4": "4 Ni at 2.57 to 2.67 Å and 6 Zr at 3.04 to 3.11 Å"}, "lowest_mixture_of_other_formulas": [{"formula": "ZrNiIn", "space_group": "Pmma", "share_of_atoms": 0.447, "formation_energy_eV_per_atom": -0.497, "structure_is_from": "Alexandria"}, {"formula": "Zr3Ni4Sb4", "space_group": "I-42m", "share_of_atoms": 0.386, "formation_energy_eV_per_atom": -0.731, "structure_is_from": "OQMD"}, {"formula": "Zr2Ni2In", "space_group": "P4/mbm", "share_of_atoms": 0.088, "formation_energy_eV_per_atom": -0.546, "structure_is_from": "the Materials Project"}, {"formula": "Zr5NiSb3", "space_group": "P6_3/mcm", "share_of_atoms": 0.079, "formation_energy_eV_per_atom": -0.797, "structure_is_from": "the Materials Project"}], "energy_above_that_mixture_meV_per_atom": -87}, "structure": {"cell": {"a": 10.586, "b": 4.327, "c": 10.586, "beta": 109.49}, "sites": [["Zr", "1a", 0, 0, 0], ["Zr", "1a", 0.2359, 0, 0.7529], ["Zr", "1a", 0.4903, 0, 0.4993], ["Zr", "1a", 0.7424, 0, 0.2448], ["Zr", "1b", 0.1195, 0.5, 0.3766], ["Zr", "1b", 0.3633, 0.5, 0.1222], ["Zr", "1b", 0.6144, 0.5, 0.8781], ["Zr", "1b", 0.8707, 0.5, 0.6198], ["Ni", "1a", 0.2496, 0, 0.5067], ["Ni", "1a", 0.4988, 0, 0.257], ["Ni", "1a", 0.7463, 0, 0.9983], ["Ni", "1a", 0.9857, 0, 0.7461], ["Ni", "1b", 0.1152, 0.5, 0.1258], ["Ni", "1b", 0.3673, 0.5, 0.872], ["Ni", "1b", 0.6157, 0.5, 0.6239], ["Ni", "1b", 0.8617, 0.5, 0.3655], ["In", "1a", 0.2433, 0, 0.2517], ["In", "1a", 0.49, 0, 0.0003], ["In", "1a", 0.9923, 0, 0.4958], ["In", "1b", 0.1145, 0.5, 0.8731], ["Sb", "1a", 0.744, 0, 0.7498], ["Sb", "1b", 0.366, 0.5, 0.6285], ["Sb", "1b", 0.6173, 0.5, 0.3726], ["Sb", "1b", 0.8713, 0.5, 0.1226]], "relaxed_in": "r²SCAN", "before_relaxation": {"source": "a calculated one from the Open Quantum Materials Database", "space_group": "Pm", "cell": {"a": 10.654, "b": 4.353, "c": 10.655, "beta": 109.5}, "sites": [["Zr", "1a", 0, 0, 0], ["Zr", "1a", 0.2362, 0, 0.7527], ["Zr", "1a", 0.4909, 0, 0.4995], ["Zr", "1a", 0.7427, 0, 0.2445], ["Zr", "1b", 0.1199, 0.5, 0.3769], ["Zr", "1b", 0.3639, 0.5, 0.1225], ["Zr", "1b", 0.6152, 0.5, 0.8778], ["Zr", "1b", 0.8703, 0.5, 0.6195], ["Ni", "1a", 0.2495, 0, 0.5068], ["Ni", "1a", 0.4987, 0, 0.2564], ["Ni", "1a", 0.7468, 0, 0.9982], ["Ni", "1a", 0.986, 0, 0.7461], ["Ni", "1b", 0.1158, 0.5, 0.1259], ["Ni", "1b", 0.3673, 0.5, 0.872], ["Ni", "1b", 0.616, 0.5, 0.6238], ["Ni", "1b", 0.8622, 0.5, 0.3655], ["In", "1a", 0.2437, 0, 0.252], ["In", "1a", 0.4906, 0, 0.0002], ["In", "1a", 0.9925, 0, 0.4957], ["In", "1b", 0.1146, 0.5, 0.8731], ["Sb", "1a", 0.7441, 0, 0.7497], ["Sb", "1b", 0.3663, 0.5, 0.6286], ["Sb", "1b", 0.6175, 0.5, 0.3724], ["Sb", "1b", 0.8717, 0.5, 0.1225]]}}, "notes_on_the_results": {"notes": ["With a gap as narrow as this crystal's, r²SCAN can put the wrong valley lowest, as it does in Ge.", "The formation energy is relative to ω-Zr (lower in r²SCAN than its usual form), ferromagnetic fcc Ni, tetragonal In and rhombohedral Sb.", "The crystal lies 18 meV per atom above another structure of this formula, one from OQMD in space group I-42d. That structure has a formation energy of −0.720 eV per atom and 19.0 Å³ per atom, and is listed with 12 atoms in its primitive cell. On its own mesh of k-points, that structure's gap is 0.6 eV in r²SCAN (a full calculation, which looks between those k-points, may find it up to 1 eV narrower, or closed).", "No moments survive from a start with parallel spins.", "The band gap is direct, at Γ.", "Spin–orbit coupling changes the gap by at most a third, and on average narrows the direct gaps by under a third of the least one, so the bands are taken not to be inverted by it. Its band edges weren't searched for again with spin–orbit coupling, so its gap with that may be too wide."]}, "run_times": {"relaxation_and_ground_state": ["The learned potential PET-OMat, first guess at the structure, which DFT may not use (24 atoms): 7 s on 4 vCPUs (AMD EPYC).", "r²SCAN single point, 4 runs (24 atoms): from 17 s (24 k-points, spin-polarised, light settings) to 34 s (128 k-points) on 16 vCPUs (AMD EPYC), summing to 94 s.", "r²SCAN single point, 2 runs (24 atoms, 24 k-points): 42 s (light settings) and 46 s on 4 vCPUs (Intel Xeon).", "r²SCAN relaxation (24 atoms, 48 k-points, 4 steps): 32 s on 16 vCPUs (AMD EPYC).", "r²SCAN single point with band energies, 2 runs (24 atoms, 63 k-points): 26 s (bands at 25 k-points) and 57 s (bands at 116 k-points) on 16 vCPUs (AMD EPYC).", "r²SCAN+SOC single point with band energies (24 atoms, 24 k-points, bands at 11 k-points): 71 s on 16 vCPUs (AMD EPYC).", "Together these used 81 vCPU-minutes."]}}